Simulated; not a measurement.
{"formula": "CsRbSiO2S", "space_group": "C2/m", "property": "refractive index and optical absorption", "method": {"name": "r²SCAN+rVV10 by independent particles, moved to HSE06's gap, without excitons, local fields, phonons or spin–orbit coupling", "program": "dft", "known_error": "In our tests on 54 crystals with direct gaps over 1.2 eV, it missed the refractive index measured below the gap by 3% on average, while Abbe numbers were about a quarter too high, and absorption near the edge was often only half the measured."}, "notes": ["The remaining notes are on the crystal's structure and ground state.", "The gap in r²SCAN+rVV10 is typically 20 to 30% too narrow, by our tests."], "structure": {"cell": {"a": 12.746, "b": 6.605, "c": 8.531, "beta": 126.12}, "sites": [["Cs", "4i", 0.0889, 0, 0.3169], ["Rb", "4i", 0.3544, 0, 0.2564], ["Si", "4i", 0.3984, 0, 0.8348], ["O", "4g", 0, 0.3207, 0], ["O", "4i", 0.3912, 0, 0.6427], ["S", "4i", 0.2189, 0, 0.7916]], "relaxed_in": "r²SCAN+rVV10", "starting_structure": "a calculated one from the Open Quantum Materials Database"}, "values": {"refractive_index_at_long_wavelengths": 1.71, "electronic_permittivity": 2.94, "refractive_index_at_589_nm": 1.74, "refractive_index_at_589_nm_by_polarisation": {"along b": 1.7, "nearly perpendicular to the ab plane": 1.72, "at 7° from a": 1.8}, "birefringence_at_long_wavelengths": 0.094, "birefringence_at_589_nm": 0.104, "abbe_number": 37, "onset_of_direct_absorption_at_1_per_μm_eV": 5.17, "onset_above_band_gap_eV": 0.38, "onset_of_direct_absorption_at_10_per_μm_eV": 5.81, "direct_absorption_at_589_nm_per_μm": 0, "efficiency_of_an_ideal_solar_cell_0.5_μm_thick_by_direct_absorption_percent": 0.0}, "ground_state": {"method": "r²SCAN+rVV10", "program": "dft", "energy_above_hull_meV_per_atom": 72, "magnetic_order": "none"}, "notes_on_the_results": {"notes": ["Every transition is moved up by 0.74 eV, which makes the least direct gap 4.82 eV, as in HSE06. The band gap in HSE06 is 4.79 eV, and without phonons nothing is absorbed between the two.", "The transition across r²SCAN+rVV10's least direct gap, at Γ, is weak: its Kane energy 2|p|²/m is 0.75 eV, as a mean over polarisations. The first transition at that point whose mean Kane energy is 1 eV or more lies 0.97 eV higher.", "Direct absorption that is under 1 per μm, but can still matter in a thick piece, begins at the least direct gap of 4.82 eV.", "Some polarisation reaches 1 per μm at 4.85 eV, and at 5.64 eV all of them do, a spread of 0.79 eV. The first polarisation lies at 18° from c and the last at 17° from a, 89° apart.", "Up to 12 eV, the mean ε₂, smoothed by 0.1 eV, has a peak of 3.3 at 9.7 eV.", "The onsets share the error of HSE06's gap. In our tests on crystals other than halides to which it gave 4 to 6 eV, HSE06 missed 14 measured band gaps by 0.4 eV on average, nearly always too narrow, and 28 edges of absorption by as much, either way."]}, "run_times": {"this_property": ["HSE06 single point with band energies (12 atoms, 3×3×3 k-mesh, bands at 7 k-points): 22 s on 16 vCPUs (Intel Xeon).", "r²SCAN+rVV10 single point with independent-particle optics (12 atoms, 60 k-points, 30-point k-mesh for the optics, 94 bands, k·p interpolation between the k-points): 95 s on 4 vCPUs (Intel Xeon).", "r²SCAN+rVV10 single point with independent-particle optics (12 atoms, 60 k-points, 1 k-point for the optics, 28 empty bands): 53 s on 4 vCPUs (Intel Xeon).", "Together these used 16 vCPU-minutes."]}}